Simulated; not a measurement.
{"formula": "ZnMoO4", "space_group": "P2/c", "property": "relaxed structure and formation energy", "method": {"name": "r²SCAN", "program": "dft", "known_error": "On oxides and halides in our tests, it missed measured formation enthalpies by 0.07 eV per atom and volumes by 1% on average. Its competing phases and elements may have used one too. Put on one zero, their energies agreed within 0.13 meV per atom in nine of ten, but about one magnetic run in fifty ended in another state."}, "notes": ["A learned potential took the relaxation's first steps, and DFT finished it. No distortion of lower symmetry was looked for, except any that an order of spins or orbitals brings, so the crystal may be unstable against one.", "The hull is built from a list of measured and predicted phases of these elements, in the same method. Most of those were relaxed by a learned potential and then loosely by DFT, which in a few left the potential's cell as it was.", "In our tests the cohesive energies of 22 transition metals missed by 0.4 eV per atom on average, and a compound carries its elements' errors in proportion.", "A label such as O1 counts that element's sites, in the structure's order.", "The formation energy is relative to hcp Zn, bcc Mo and O₂ molecules.", "The gap in r²SCAN is typically 20 to 30% too narrow, by our tests."], "structure": {"cell": {"a": 4.677, "b": 5.742, "c": 4.869, "beta": 90.12}, "sites": [["Zn", "2e", 0, 0.1873, 0.25], ["Mo", "2f", 0.5, 0.6898, 0.25], ["O", "4g", 0.2444, 0.1233, 0.5942], ["O", "4g", 0.2825, 0.3945, 0.0598]], "relaxed_in": "r²SCAN", "before_relaxation": {"source": "a calculated one from the Materials Project", "space_group": "P2/c", "cell": {"a": 4.674, "b": 5.737, "c": 4.877, "beta": 90.11}, "sites": [["Zn", "2e", 0, 0.1859, 0.25], ["Mo", "2f", 0.5, 0.689, 0.25], ["O", "4g", 0.2446, 0.1233, 0.5958], ["O", "4g", 0.2826, 0.3944, 0.0606]]}}, "values": {"formation_energy_eV_per_atom": -1.983, "energy_above_hull_meV_per_atom": 0, "cohesive_energy_eV_per_atom": 5.06, "band_gap_eV": 2.53, "gap_is_direct": false, "least_direct_gap_eV": 2.56, "density_g_per_cm3": 5.72, "volume_Å3_per_atom": 10.9, "magnetic_order": "none", "dimensions_of_bonding": 3, "is_polar": false, "nearest_neighbours_Å": {"Mo–O": 1.78, "Zn–O": 2.01}, "neighbours": {"Zn": "6 O (2 at 2.01, 2 at 2.06 and 2 at 2.25 Å) [ZnO₆ octahedron, uneven bonds, angles 75 to 107°]", "Mo": "6 O (2 at 1.78, 2 at 1.88 and 2 at 2.18 Å) [MoO₆ octahedron, uneven bonds, angles 73 to 106°]", "O1": "1 Mo at 1.78 Å and 2 Zn at 2.06 and 2.25 Å", "O2": "2 Mo at 1.88 and 2.18 Å and 1 Zn at 2.01 Å"}, "shortest_distances_of_other_pairs_Å": {"Zn–Zn": 3.25, "Mo–Mo": 3.27, "Zn–Mo": 3.45}, "lowest_mixture_of_other_formulas": [{"formula": "Zn3Mo2O9", "space_group": "P2_1/m", "share_of_atoms": 0.778, "formation_energy_eV_per_atom": -1.925, "structure_is_from": "the Materials Project"}, {"formula": "MoO3", "space_group": "P2_1/c", "share_of_atoms": 0.222, "formation_energy_eV_per_atom": -2.069, "structure_is_from": "the Materials Project"}], "energy_above_that_mixture_meV_per_atom": -26}, "measured": ["The measured optical gap is 3.17 eV, at an unstated temperature, by optical absorption, on a powder of microcrystals, taken here to be of the form with space group P2/c (Cavalcante et al., Polyhedron, 2013).", "Measured: band gap 3.22 eV (wolframite).", "Measured: band gap 3.17 eV (powder, diffuse reflectance).", "Measured on ZnMoO4 (P-1): density 4.34 g/cm³.", "Measured on ZnMoO4 (P-1): formation enthalpy -1139.7 kJ/mol, or -1.9687 eV/atom.", "Measured on ZnMoO4 (P-1): formation enthalpy -1139.7 kJ/mol.", "Measured on ZnMoO4 (P-1): volume 14.27 Å³/atom (diffraction)."], "notes_on_the_results": {"notes": ["Through its 6 O, Zn shares edges with 2 Zn, and corners with 8 Mo. Through its 6 O, Mo shares edges with 2 Mo, and corners with 8 Zn.", "The MoO₃ in the mixture lies 28 meV per atom below a measured form, which is in space group Pnma (COD 9014987).", "Another structure of this formula, a measured one (COD 1528282) in space group P-1, lies 2 meV per atom above the crystal, which counts as a tie, and its volume is about 32% larger.", "The relaxed crystal is itself among the listed phases, one from the Materials Project, and the Materials Project or the COD lists a sample in its space group.", "No moments survive from a start with parallel spins.", "The band gap is indirect, from a point near k = (0.03, 0.1, −0.25) to the zone-boundary point k = (0, 0.5, 0). The least direct gap lies at the zone-boundary point k = (0, 0.5, 0). Here k is in the reciprocal axes of the conventional cell."]}, "run_times": {"relaxation_and_ground_state": ["r²SCAN single point, 2 runs (12 atoms): 9 s (300 k-points) and 11 s (72 k-points, spin-polarised) on 4 vCPUs.", "r²SCAN relaxation (12 atoms, 72 k-points, 6 steps): 14 s on 4 vCPUs (Intel Xeon 6975P-C).", "r²SCAN single point with band energies, 3 runs (12 atoms, 72 k-points): from 4 s (bands at 15 k-points) to 40 s (bands at 139 k-points) on 4 vCPUs (AMD EPYC), summing to 50 s.", "Together these used 5.6 vCPU-minutes."]}}